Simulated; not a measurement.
{"formula": "Fe4OF6", "space_group": "P4_2/nmc", "property": "band gap and magnetic moments under pressure", "method": {"name": "r²SCAN+U (U = 2.5 eV on Fe), from cells of slightly less and more volume with the shape and atoms relaxed, at 0 K", "program": "dft", "known_error": "In our tests of r²SCAN on nine mostly stiff crystals without moments, the gap's dE/d ln V was on average 1.0 eV from the measured one and its dE/dP 7 meV per GPa, though a soft crystal's error per GPa can be many times that, and those tests say nothing of a magnet's slopes."}, "notes": ["The remaining notes are on the crystal's structure and ground state.", "In our tests on five chlorides and bromides, the gap in r²SCAN with a U was up to 1.5 eV too narrow. We have tested no fluoride, whose gap may be several eV too narrow.", "r²SCAN+U can choose the wrong magnetic order, or give one to a crystal that really has none."], "caution": "The crystal's structure or ground state is in some doubt; see the notes after the results.", "values": {"gap_slope_with_pressure_meV_per_GPa": 15.5, "gap_slope_with_log_volume_eV": -1.95, "least_direct_gap_slope_with_log_volume_eV": -2.0, "log_moment_slope_with_log_volume": 0.07, "hydrostatic_bulk_modulus_GPa": 126}, "structure": {"origin_choice": 2, "cell": {"a": 6.985, "c": 5.1}, "sites": [["Fe", "8g", 0.25, 0.0012, 0.0493], ["O", "2a", 0.75, 0.25, 0.75], ["F", "4d", 0.25, 0.25, 0.309], ["F", "8f", 0.5434, 0.4566, 0.25]], "relaxed_in": "r²SCAN+U (U = 2.5 eV on Fe)", "starting_structure": "a calculated one from the Materials Project"}, "ground_state": {"method": "r²SCAN+U", "program": "dft", "energy_above_hull_meV_per_atom": 64, "band_gap_eV": 2.42, "magnetic_order": "antiferromagnetic"}, "notes_on_the_results": {"notes": ["With 2% less and more volume (steps of 0.02 in ln V), and the shape and atoms relaxed, in the same magnetic order, the pressure changes by +2.62 and −2.40 GPa, which is a bulk modulus of 126 GPa. Each 1% of volume changes a by 0.34% and c by 0.32%.", "The r²SCAN+U gap changes by +39 meV when squeezed and by −39 meV when stretched, so dE/d ln V is −1.95 eV and dE/dP is 15.5 meV per GPa.", "The least direct gap changes by +40 meV when squeezed and by −40 meV when stretched, so its dE/d ln V is −2.00 eV and its dE/dP is 15.9 meV per GPa.", "The integral of the spin density's size, which is 1.41 μB per atom, changes by −0.14% when squeezed and by +0.13% when stretched, so d ln m/d ln V is 0.07.", "The remaining notes are on the crystal's structure and ground state.", "Started from a learned potential's guess instead, DFT relaxes the crystal into another form, with space group P4_2/nmc and 11.76 Å³ per atom, which is 23 meV per atom lower, and which the energy above the hull doesn't count.", "The lowest calculated mixture of competing phases rests on the fitted energy of Fe, with which that metal's compounds are usually off by 0.1 eV for each of its atoms, and seldom by over 0.3. Alloys and other metal-rich compounds of Fe are left out in r²SCAN+U, and one of them might lower the mixture."]}, "run_times": {"this_property": ["r²SCAN+U relaxation in a fixed cell, 6 runs (22 atoms, 160 k-points, spin-polarised): from 42 s (3 steps) to 3.2 min (4 steps) on 16 vCPUs, summing to 11 min.", "r²SCAN+U single point with band energies, 3 runs (22 atoms, 160 k-points, spin-polarised): from 17 s (bands at 21 k-points) to 64 s (bands at 42 k-points) on 16 vCPUs, summing to 2.4 min.", "Together these used 3.5 vCPU-hours."]}}